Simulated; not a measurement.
{"formula": "Fe0.492Pt0.508", "space_group": "Fm-3m", "property": "random alloy", "of": {"alloy": "Fe1-xPtx", "x": 0.508}, "method": {"name": "r²SCAN on a special quasirandom cell of 63 atoms, at 0 K and without the entropy of mixing", "program": "The DFT code, and icet 4.0 for the arrangement", "known_error": "In our tests on eight alloys of two metals, the mixing energy missed the measured or fitted one by 17 meV per atom on average, and by 48 in Cu–Au; but only one of those (Fe–V) had Cr, Fe or Co, and in other tests the formation energies of several compounds of these metals were 100 to 200 meV per atom off."}, "notes": ["The cell's spins were started in the ferromagnetic order that was found for Fe. No other start was tried, so a lower state may exist, and a real alloy's spins may be disordered. The mixing energy is taken from each end member's own lowest state, which for Pt has no moments.", "In our tests on metals, r²SCAN made strong magnets' moments 14% too large on average, and gave moments to many that have no magnetic order, which can also shift a mixing energy.", "Spin–orbit coupling is left out, though it is strong on Pt, and can change or remove the moments, and with them the order and any gap.", "The distances are means over each shared site's 12 nearest atoms.", "The formation energy is relative to ferromagnetic bcc Fe and fcc Pt.", "r²SCAN puts the magnetic metals Cr, Fe and Co too low in energy beside many of their compounds, so one that has been made can seem unstable, most of all where that element is among its competing phases. In our tests, the formation energies of CoSb, Co₂P, Zr₂Co, HfCo₂, FeGe, FeSi and Cr₃Si lay about 0.1 to 0.2 eV per atom above measured ones, but those of Pt's alloys with Cr or Fe (CrPt₃, FePt, FePt₃ and Fe₃Pt) lay about as far below."], "values": {"mixing_energy_meV_per_atom": -276.1, "interaction_parameter_eV_per_shared_site": -1.105, "formation_energy_eV_per_atom": -0.225, "net_spin_moment_μB_per_atom": 1.71, "mean_sizes_of_spin_moments_in_atomic_spheres_μB": {"Fe": 3.22, "Pt": 0.36}, "density_g_per_cm3": 14.99, "volume_Å3_per_atom": 14.02, "volume_above_vegards_law_percent": 2.5, "mean_nearest_neighbour_distances_Å": {"Fe–Fe": 2.7, "Fe–Pt": 2.69, "Pt–Pt": 2.76}}, "structure": {"cell": {"a": 3.828}, "sites": [[{"Fe": 0.492, "Pt": 0.508}, "4a", 0, 0, 0]], "relaxed_in": "r²SCAN", "starting_structure": "one between the relaxed Fe and Pt, both begun in the structure of Fe, which is a measured one from the Crystallography Open Database"}, "ground_state": {"method": "r²SCAN", "program": "dft", "energy_above_hull_meV_per_atom": 115}, "notes_on_the_results": {"notes": ["Among measured and predicted phases the hull is of FePt (P4/mmm) and FePt3 (Pm-3m), and lies 391 meV per atom below the end members in this structure, from which the mixing energy is taken.", "The mixing energy takes the end members on the cell's own k-points, and would be −276.0 meV per atom with them on their usual meshes. In our tests on small cells of metals, the k-points left errors of up to 4 meV per atom in the mixing energy.", "The structure is the supercell's average, in Fe's symmetry, and the atoms lie up to 0.17 Å from its sites. A learned potential took the relaxation's first steps, and DFT finished it."]}, "run_times": {"this_property": ["The learned potential PET-OMat, first guess at the structure, which DFT may not use (1 atom): 9 s on 4 vCPUs (AMD EPYC).", "r²SCAN single point, 9 runs: from 2 s (1 atom, 10×10×10 k-mesh, spin-polarised) to 3 s (4 atoms, 1,024 k-points, spin-polarised, light settings) on 4 vCPUs (AMD EPYC), summing to 24 s.", "r²SCAN relaxation, 7 runs (spin-polarised): from 3 s (1 atom, 14×14×14 k-mesh, 4 steps) to 14 s (2 atoms, 3,872 k-points, 5 steps) on 4 vCPUs (AMD EPYC), summing to 48 s.", "r²SCAN relaxation, 2 runs (spin-polarised): 7 s (4 atoms, 4,332 k-points, 6 steps) and 12 s (2 atoms, 8,664 k-points, 7 steps) on 16 vCPUs (AMD EPYC).", "r²SCAN single point with band energies, 2 runs (1 atom): 4 s (14×14×14 k-mesh, bands at 376 k-points) and 10 s (26×26×26 k-mesh, bands at 467 k-points, spin-polarised) on 4 vCPUs.", "The learned potential PET-MAD, first guess at the structure, which DFT may not use (1 atom): 16 s on 4 vCPUs (AMD EPYC).", "r²SCAN single point, 8 runs: from 2 s (1 atom, 3,456 k-points, light settings) to 74 s (1 atom, 7,560 k-points, spin-polarised) on 4 vCPUs, summing to 2.6 min.", "r²SCAN single point (63 atoms, 120 k-points, spin-polarised): 13 min on 16 vCPUs (Intel Xeon).", "r²SCAN relaxation, 2 runs (1 atom, 5 steps): 4 s (18×18×18 k-mesh) and 6 s (24×24×24 k-mesh) on 4 vCPUs.", "r²SCAN relaxation (63 atoms, 60 k-points, spin-polarised, 3 steps): 4.7 min on 16 vCPUs (AMD EPYC).", "The learned potential PET-OMat, relaxations of the shaken end members, with the choice of their supercell (63 atoms): 37 s on 4 vCPUs (AMD EPYC).", "icet and the learned potential PET-OMat, search for a special quasirandom structure, and its relaxation to start DFT from (63 atoms): 28 s on 4 vCPUs (AMD EPYC).", "r²SCAN relaxation, unconverged (63 atoms, 60 k-points, spin-polarised, 6 steps): 11 min on 16 vCPUs (AMD EPYC).", "Together these used 7.9 vCPU-hours.", "Its runs, timed or not, include those on its pure end members."]}}